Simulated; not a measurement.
{"material": "amorphous SiO₂/largely crystalline HfO₂ with an oxide layer of Ba, at 3.6×10¹⁴ cations/cm²", "family": "thinner and thicker dipole layers between amorphous silica and largely crystalline hafnia", "design": {"dopant": "Ba", "codopant": null, "share": 50, "cations": 4}, "added_cations_1e14_per_cm2": {"Ba": 3.63}, "method": "Learned potentials made this structure. NEP89 quenched the two films, and PET-MAD relaxed them, and then, with every mass set to 25 u, melted the middle of the stack at 5000 K, held it at 3200 K for 4.5 ps, cooled it to 1400 K in 9 ps and then to 100 K, and relaxed it. r²SCAN at 500 eV (PAW, Γ point, dipole correction) then relaxed it for up to 12 steps, towards 0.12 eV/Å. Atoms tagged 0 stayed where the potentials put them, and those tagged 2 moved as one body. The undoped stacks' and crystalline oxides' values were calculated beforehand in the DFT code, with the same PAW files. A threshold shift is the vacuum step of a blank, which is the same stack with a layer of HfO₂, less this stack's. The blank's layer has as many cations as this one. What HSE06 adds to the blank is taken from a blank with eight. No cell was tested for whether bonds still join the silica to the hafnia.", "check_against_measurements": "At this dose the method failed its check. With La, Al and Y, mean shifts from the blank were 0.165 V off, where predicting no shift gives 0.166, though the three came out in the measured order. From the stack with no layer, which wasn't the check's zero, they were 0.05 V off. The measured values were interpolated or scaled from other doses, and the other elements and quantities are unchecked at this one. No measured shift was compared for Ba.", "limits": "There is no silicon channel, gate metal or fixed charge, and the layer was put at the interface by hand. The potentials have no explicit long-range electrostatics. PET-MAD's energies favour large dipoles more than r²SCAN's do, so it probably exaggerates differences between layers. The slab's free faces can set its gap. The melt's height is fixed by an assumed volume for each oxide, which the added thickness mostly repeats.", "note": "This is one small glass. Its step scatters from glass to glass by 0.6 to 1.2 V, depending on the layer, so only the mean of many is a prediction. A state's shares are as the DFT code divides it among the atoms, and another division would give other shares.", "zero_of_the_shifts": "The blank only adds HfO₂ to HfO₂, which should shift nothing, yet its vacuum step lies 0.21 ± 0.05 V from that of the stack with no layer, for an unknown cause. So the zero of these shifts is unsure by about that much, and those from the blank were mostly more negative than the measured ones.", "threshold_shift_of_all_cells_V": {"mean": -0.871, "standard_error": 0.087, "cells": 127, "mean_from_the_stack_with_no_layer": -0.658}, "r2SCAN": {"vacuum_step_hafnia_less_silica_eV": -0.338, "slab_gap_eV": 4.317, "highest_filled_state_shares": {"O": 0.94, "Si": 0.03, "Hf": 0.02, "Ba": 0.01}, "lowest_empty_state_shares": {"O": 0.42, "Si": 0.0, "Hf": 0.58, "Ba": 0.0}, "threshold_shift_V": -0.933, "largest_force_left_eV_per_angstrom": 0.084, "dopants": {"Ba": {"effective_coordination_number": 5.26, "oxygen_bond_angstrom": 2.682, "share_of_its_oxygens_on_Si": 0.43, "share_of_its_oxygens_on_Hf": 0.78}}, "Si_O_Si_bridges": 45, "oxygens_on_one_Si": 6, "O_O_bonds": 0}, "structure_from_the_learned_potentials": {"cell_angstrom": [10.5, 10.5, 28.0], "elements": "O O Si Si O O O O O Si O O O Si Si Si O O Si O Si O O Si O Si O Si O O O O O O O Si Si O Si O Si Si Si O O O Si Si O Si O O O O Si O O Si O O O O O O Si O O O O O Si O Hf O O O O Hf Hf Hf O O O O O Hf O Hf O Hf O O O O Hf Hf O O Hf O O O Hf Hf Hf O O O O Hf O O Hf O O Hf Hf O O O O O O O O Hf O Hf O O O O Hf O O O Hf Hf O Hf O O Hf O O O O O Ba Ba Ba Ba", "tags": "01011100010100111110101100111011011000000010000101000001101110110101001122121222111121212111222212121112122211222112112212211112111212212221121211111111", "positions_angstrom": [[4.548, 9.423, 6.262], [9.834, 3.426, 9.37], [1.286, 8.733, 8.871], [0.624, 2.494, 9.742], [3.595, 2.294, 13.574], [3.658, 0.398, 10.216], [8.358, 1.677, 8.432], [8.595, 7.397, 7.726], [8.01, 4.345, 7.538], [4.012, 6.79, 10.19], [7.079, 8.586, 5.773], [0.562, 1.512, 11.035], [4.397, 6.359, 8.649], [4.321, 5.8, 7.153], [7.153, 7.841, 13.998], [2.92, 9.687, 10.917], [8.908, 8.563, 10.217], [5.268, 4.261, 13.0], [9.443, 5.648, 11.664], [0.946, 1.65, 8.414], [9.338, 7.3, 9.204], [2.76, 8.645, 8.184], [5.979, 1.361, 9.681], [4.021, 3.36, 12.467], [8.089, 6.135, 5.546], [7.242, 4.876, 6.193], [7.797, 8.84, 12.824], [4.395, 1.739, 9.744], [3.807, 8.351, 10.708], [6.336, 0.711, 5.29], [5.849, 8.532, 14.641], [2.556, 6.119, 10.337], [6.229, 2.314, 7.33], [9.733, 7.186, 12.311], [2.788, 4.421, 12.273], [0.662, 1.818, 6.804], [0.393, 9.435, 6.197], [3.767, 2.085, 8.264], [6.037, 2.273, 5.732], [2.039, 2.406, 6.228], [8.977, 3.139, 8.001], [6.831, 1.205, 8.33], [0.78, 0.426, 12.235], [0.237, 0.528, 5.898], [6.647, 10.227, 7.709], [4.456, 2.57, 5.591], [3.451, 2.866, 6.847], [9.099, 8.609, 11.845], [1.895, 8.942, 5.755], [1.917, 4.796, 10.962], [9.952, 2.892, 6.719], [6.951, 3.549, 5.221], [3.434, 4.455, 7.129], [9.718, 8.455, 5.603], [8.378, 7.651, 6.138], [4.307, 2.805, 10.956], [1.838, 3.549, 9.952], [3.227, 8.516, 6.61], [10.083, 9.825, 12.27], [0.495, 5.159, 11.543], [2.287, 10.207, 12.338], [3.613, 6.975, 6.282], [4.151, 6.536, 13.929], [5.03, 6.211, 11.294], [6.135, 9.835, 6.212], [8.927, 6.006, 10.12], [0.512, 7.299, 9.048], [8.763, 4.702, 12.704], [0.296, 9.447, 7.81], [5.799, 5.492, 6.587], [5.24, 5.901, 12.901], [1.448, 9.472, 10.248], [1.493, 0.226, 21.25], [5.328, 8.98, 20.77], [7.958, 5.334, 17.787], [0.124, 0.23, 22.722], [9.254, 3.133, 18.392], [9.33, 1.976, 22.35], [1.492, 7.226, 21.248], [9.33, 8.975, 22.352], [1.093, 3.925, 14.738], [5.656, 1.882, 17.331], [6.444, 3.543, 19.147], [1.319, 0.19, 19.147], [5.373, 7.229, 22.728], [5.426, 9.122, 18.615], [8.184, 0.226, 22.778], [5.71, 5.434, 18.553], [2.605, 1.976, 20.966], [7.738, 7.291, 17.142], [4.162, 9.111, 16.848], [4.073, 0.143, 18.877], [0.125, 7.229, 22.723], [8.184, 3.727, 22.777], [4.077, 8.975, 22.354], [6.741, 7.226, 21.255], [2.771, 6.392, 16.237], [0.077, 5.482, 20.765], [1.849, 2.158, 14.845], [7.853, 1.977, 20.966], [1.399, 7.226, 19.147], [9.37, 0.324, 18.257], [4.495, 7.33, 15.927], [1.492, 3.726, 21.249], [2.653, 10.456, 17.385], [8.184, 7.226, 22.779], [5.373, 0.228, 22.727], [7.853, 5.477, 20.965], [2.629, 2.019, 17.957], [4.461, 2.271, 18.786], [7.855, 8.976, 20.966], [5.373, 3.728, 22.729], [4.077, 5.476, 22.355], [4.189, 6.941, 18.317], [0.582, 1.713, 16.444], [4.077, 1.975, 22.355], [7.661, 1.736, 18.075], [6.596, 7.266, 19.118], [0.078, 8.981, 20.766], [5.327, 5.481, 20.771], [0.436, 5.448, 17.192], [0.124, 3.728, 22.721], [2.932, 3.727, 22.777], [9.327, 7.493, 18.322], [3.065, 0.73, 15.633], [0.541, 2.043, 18.442], [3.965, 4.332, 18.428], [6.742, 0.225, 21.255], [6.704, 0.222, 19.181], [5.975, 6.174, 16.555], [6.711, 6.45, 13.297], [2.932, 0.226, 22.777], [9.798, 5.172, 18.688], [0.077, 1.981, 20.764], [2.606, 8.977, 20.962], [1.184, 3.935, 19.137], [9.329, 5.476, 22.351], [6.741, 3.727, 21.255], [5.326, 1.982, 20.771], [2.404, 5.789, 18.11], [1.029, 9.24, 16.986], [2.932, 7.226, 22.776], [10.484, 9.094, 18.664], [2.605, 5.477, 20.964], [8.3, 7.552, 15.157], [0.592, 1.172, 13.652], [6.816, 9.035, 17.167], [7.954, 1.67, 16.127], [1.423, 6.22, 14.137], [9.018, 3.977, 15.189], [9.551, 10.316, 15.49], [5.511, 0.652, 15.086]]}, "structure_after_r2SCAN": {"cell_angstrom": [10.5, 10.5, 28.0], "elements": "O O Si Si O O O O O Si O O O Si Si Si O O Si O Si O O Si O Si O Si O O O O O O O Si Si O Si O Si Si Si O O O Si Si O Si O O O O Si O O Si O O O O O O Si O O O O O Si O Hf O O O O Hf Hf Hf O O O O O Hf O Hf O Hf O O O O Hf Hf O O Hf O O O Hf Hf Hf O O O O Hf O O Hf O O Hf Hf O O O O O O O O Hf O Hf O O O O Hf O O O Hf Hf O Hf O O Hf O O O O O Ba Ba Ba Ba", "tags": "01011100010100111110101100111011011000000010000101000001101110110101001122121222111121212111222212121112122211222112112212211112111212212221121211111111", "positions_angstrom": [[4.548, 9.423, 6.262], [9.834, 3.439, 9.357], [1.286, 8.733, 8.871], [0.656, 2.549, 9.716], [3.622, 2.405, 13.428], [3.647, 0.493, 10.262], [8.358, 1.677, 8.432], [8.595, 7.397, 7.726], [8.01, 4.345, 7.538], [4.032, 6.86, 10.165], [7.079, 8.586, 5.773], [0.634, 1.563, 10.995], [4.397, 6.359, 8.649], [4.321, 5.8, 7.153], [7.179, 8.008, 13.851], [2.942, 9.735, 10.911], [8.95, 8.638, 10.138], [5.304, 4.385, 12.94], [9.428, 5.704, 11.61], [0.946, 1.65, 8.414], [9.343, 7.33, 9.189], [2.76, 8.645, 8.184], [5.982, 1.358, 9.675], [4.064, 3.5, 12.369], [8.089, 6.135, 5.546], [7.242, 4.876, 6.193], [7.793, 8.979, 12.648], [4.413, 1.795, 9.742], [3.866, 8.43, 10.677], [6.336, 0.711, 5.29], [5.87, 8.704, 14.463], [2.548, 6.254, 10.317], [6.229, 2.314, 7.33], [9.715, 7.253, 12.239], [2.826, 4.544, 12.169], [0.662, 1.818, 6.804], [0.393, 9.435, 6.197], [3.767, 2.085, 8.264], [6.037, 2.273, 5.732], [2.039, 2.406, 6.228], [8.977, 3.139, 8.001], [6.831, 1.205, 8.33], [0.824, 0.49, 12.207], [0.237, 0.528, 5.898], [6.647, 10.227, 7.709], [4.456, 2.57, 5.591], [3.451, 2.866, 6.847], [9.132, 8.693, 11.765], [1.895, 8.942, 5.755], [1.912, 4.9, 10.891], [9.952, 2.892, 6.719], [6.951, 3.549, 5.221], [3.434, 4.455, 7.129], [9.718, 8.455, 5.603], [8.378, 7.651, 6.138], [4.381, 2.95, 10.86], [1.841, 3.645, 9.88], [3.227, 8.516, 6.61], [10.137, 9.879, 12.224], [0.485, 5.236, 11.468], [2.305, 10.225, 12.336], [3.613, 6.975, 6.282], [4.202, 6.696, 13.784], [5.092, 6.273, 11.206], [6.135, 9.835, 6.212], [8.888, 6.048, 10.076], [0.512, 7.299, 9.048], [8.739, 4.739, 12.613], [0.296, 9.447, 7.81], [5.799, 5.492, 6.587], [5.306, 6.021, 12.818], [1.48, 9.492, 10.229], [1.598, 0.48, 21.019], [5.433, 9.234, 20.539], [8.045, 5.577, 17.594], [0.23, 0.484, 22.491], [9.353, 3.393, 18.162], [9.435, 2.23, 22.119], [1.597, 7.48, 21.017], [9.435, 9.228, 22.121], [1.183, 4.104, 14.545], [5.715, 2.112, 17.106], [6.559, 3.766, 18.91], [1.41, 0.428, 18.925], [5.478, 7.483, 22.498], [5.539, 9.391, 18.395], [8.29, 0.48, 22.547], [5.804, 5.653, 18.336], [2.71, 2.23, 20.735], [7.81, 7.527, 16.965], [4.247, 9.315, 16.678], [4.157, 0.385, 18.682], [0.23, 7.483, 22.492], [8.29, 3.98, 22.546], [4.182, 9.229, 22.122], [6.846, 7.48, 21.024], [2.847, 6.551, 16.052], [0.182, 5.736, 20.534], [1.892, 2.334, 14.729], [7.958, 2.23, 20.735], [1.492, 7.447, 18.921], [9.442, 0.58, 18.086], [4.55, 7.522, 15.775], [1.597, 3.98, 21.018], [2.733, 10.642, 17.202], [8.289, 7.479, 22.548], [5.478, 0.482, 22.496], [7.959, 5.731, 20.734], [2.702, 2.246, 17.687], [4.533, 2.494, 18.563], [7.96, 9.229, 20.735], [5.478, 3.982, 22.498], [4.182, 5.73, 22.124], [4.277, 7.131, 18.084], [0.581, 1.944, 16.256], [4.183, 2.229, 22.124], [7.736, 2.007, 17.886], [6.679, 7.524, 18.88], [0.183, 9.234, 20.535], [5.432, 5.735, 20.54], [0.493, 5.69, 16.954], [0.23, 3.981, 22.49], [3.037, 3.981, 22.546], [9.415, 7.734, 18.119], [3.118, 0.881, 15.448], [0.629, 2.291, 18.231], [4.068, 4.543, 18.213], [6.847, 0.479, 21.024], [6.786, 0.489, 18.958], [6.069, 6.403, 16.35], [6.776, 6.582, 13.192], [3.038, 0.48, 22.546], [9.891, 5.447, 18.478], [0.182, 2.235, 20.533], [2.711, 9.23, 20.731], [1.294, 4.198, 18.899], [9.434, 5.73, 22.12], [6.846, 3.98, 21.024], [5.431, 2.235, 20.54], [2.483, 5.985, 17.923], [1.082, 9.465, 16.778], [3.037, 7.48, 22.545], [10.537, 9.359, 18.458], [2.71, 5.73, 20.733], [8.356, 7.783, 14.978], [0.628, 1.295, 13.575], [6.93, 9.305, 16.943], [8.026, 1.899, 15.949], [1.476, 6.416, 14.017], [9.107, 4.15, 15.115], [9.549, 10.51, 15.335], [5.566, 0.844, 14.892]]}, "run_times": ["melt and quench of 2 cells with the learned potential PET-MAD, 64 runs (152 atoms): 2,449 to 5,325 s each on 4 vCPUs (AMD EPYC, Intel Xeon).", "r²SCAN relaxation, 127 runs (152 atoms): 85 to 1,193 s each on 16 vCPUs (AMD EPYC, Intel Xeon).", "HSE06 single point, 4 runs (152 atoms): 328 to 542 s each on 16 vCPUs (AMD EPYC)."]}